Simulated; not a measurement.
{"formula": "Sr3Zn4Sn4", "space_group": "Immm", "property": "Mössbauer parameters", "of": {"nucleus": "119Sn"}, "method": {"name": "r²SCAN", "program": "dft", "known_error": "In our tests its isomer shifts missed 27 measured ones by 0.12 mm/s on average, and its splittings were typically a quarter off, and too large for tin(II)."}, "notes": ["The parameters are for atoms at rest. Velocities are for the γ ray of 23.87 keV. The splitting has the sign of eQVzz, for the excited level's tabulated quadrupole moment Q of −132 mb (Stone, IAEA, INDC(NDS)-0833, 2021). A site's number counts its element's sites in the structure's order.", "The isomer shift is against CaSnO₃ or SnO₂, from the density at the nucleus by a straight line that is fitted to the measured shifts of 27 sites. How well it ranks similar crystals hasn't been tested.", "Spin–orbit coupling is left out, which can move the gradients at and beside Sn. In our tests it moved some heavy elements' by next to nothing, and Bi's in Bi₂Se₃ by over half."], "caution": "The crystal's structure or ground state is in some doubt; see the notes after the results.", "structure": {"cell": {"a": 4.577, "b": 4.695, "c": 27.229}, "sites": [["Sr", "2a", 0, 0, 0], ["Sr", "4j", 0.5, 0, 0.1445], ["Zn", "4i", 0, 0, 0.4546], ["Zn", "4j", 0.5, 0, 0.3094], ["Sn", "4i", 0, 0, 0.2493], ["Sn", "4j", 0.5, 0, 0.4055]], "relaxed_in": "r²SCAN", "starting_structure": "a calculated one from the Alexandria database"}, "values": {"sites": {"Sn1": {"isomer_shift_mm_per_s": 2.28, "quadrupole_splitting_mm_per_s": 1.5, "Vzz_1e21_V_per_m2": -18.0, "asymmetry": 0.2, "Vzz_axis": "along c"}, "Sn2": {"isomer_shift_mm_per_s": 1.8, "quadrupole_splitting_mm_per_s": -0.37, "Vzz_1e21_V_per_m2": 4.35, "asymmetry": 0.34, "Vzz_axis": "along c (towards a neighbouring Zn)"}}, "mean_isomer_shift_mm_per_s": 2.04}, "ground_state": {"method": "r²SCAN", "program": "dft", "energy_above_hull_meV_per_atom": 46, "magnetic_order": "none"}, "notes_on_the_results": {"notes": ["By Löwdin's projections, Sn1's valence shell holds 1.58 s and 3.09 p electrons, of which the p orbital along the axis of Vzz holds 1.25 electrons, and the two across it 0.92 each on average; Sn2's valence shell holds 1.45 s and 3.64 p electrons, of which the p orbital along the axis of Vzz holds 1.17 electrons, and the two across it 1.24 each on average. These counts move charge from anions to cations, so they compare only between sites with like neighbours, and to about 0.03 electron. In our tests such counts followed large changes of a gradient, but not always those of about 10%. In a few test crystals an s electron was worth about +3.6 mm/s of shift, and a p electron −0.4.", "The remaining notes are on the crystal's structure and ground state.", "Another structure of this formula, one from Alexandria in space group Immm too but with its atoms arranged differently, lies 25 meV per atom below the crystal."]}, "run_times": {"this_property": ["r²SCAN single point with electric field gradients (11 atoms, 675 k-points): 14 s on 16 vCPUs (Intel Xeon).", "r²SCAN single point with electric field gradients (11 atoms, 324 k-points): 37 s on 4 vCPUs (AMD EPYC).", "r²SCAN single point (11 atoms, 324 k-points): 58 s on 4 vCPUs (AMD EPYC).", "Together these used 10 vCPU-minutes."]}}